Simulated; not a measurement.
{"formula": "Ag3(SO4)F", "space_group": "P-43m", "property": "lattice thermal conductivity", "of": {"temperature_K": 300}, "method": {"name": "the phonons' Boltzmann equation with three-phonon, four-phonon and isotope scattering, and wave-like tunnelling between branches, on forces from r²SCAN", "program": "The DFT code, phono3py 4.13 and FourPhonon 1.3, with our own scripts for the force constants", "known_error": "In our tests near 300 K, some in PBEsol, crystals that were too anharmonic for this method or had imaginary modes came out at 0.3 to 4 times the measured value."}, "notes": ["The crystal is taken as perfectly ordered, and any mixing of its elements on one kind of site, as in a solid solution, would usually lower the conductivity, and greatly if their masses differ widely.", "Wavevectors q are in the reciprocal axes of the conventional cell.", "The remaining notes are on the crystal's structure and ground state.", "r²SCAN puts Cu's and Ag's filled d levels too high, so such a compound's gap is typically 0.8 to 1.5 eV too narrow, and can close."], "caution": "Some of these results are doubtful; see the notes after them.", "values": {"conductivity_W_per_m_K": null}, "structure": {"cell": {"a": 4.995}, "sites": [["Ag", "3c", 0, 0.5, 0.5], ["S", "1a", 0, 0, 0], ["O", "4e", 0.1717, 0.1717, 0.1717], ["F", "1b", 0.5, 0.5, 0.5]], "relaxed_in": "r²SCAN", "starting_structure": "a calculated one, made by putting other elements into a structure from the Materials Project or the Crystallography Open Database and relaxing it with the learned potential PET-OMat"}, "ground_state": {"method": "r²SCAN", "program": "dft", "energy_above_hull_meV_per_atom": 7, "magnetic_order": "none"}, "notes_on_the_results": {"notes": ["The conductivity isn't settled, since at 300 K the calculated widths of its phonons are on average 34.3% of their frequencies, counting none as over 100%, and we trust this perturbation theory only up to 8%. Without four-phonon scattering, whose calculated rates are unsure once they are so high, the mean width would be 19.4%. The fitted force constants give no imaginary phonon.", "The solution itself came to 0.79 W/(m K), as a mean over directions. That and the figures below may be far off, and count as no values. In our tests, crystals that were too anharmonic mostly came out at 0.4 to 0.9 times their measured conductivities, but CuI at 4 times. The force constants were fitted to the forces in 72 randomly displaced supercells, with Born charges found by perturbation theory with r²SCAN.", "The heat capacity is 2.34 MJ/(m³ K). In displacements as large as classical thermal motion's, the cubic forces are 15% of the harmonic ones. The strongest bonds set that figure, which says little of a loosely held atom. Over all the modes, most of which carry little heat, the phonons' widths are on average 34.3% of their frequencies, and would be 19.4% without four-phonon scattering. Four-phonon collisions make 43% of the scattering of those that carry the heat.", "Half of the heat is carried by phonons below 50 cm⁻¹, and nine tenths below 163, in a spectrum that reaches 1115 and whose widest gap runs from 596 to 960. Half is carried by free paths of over 0.53 nm, in modes that hold 9.3% of the heat capacity. Half is carried by phonons that are faster than 1.4 km/s, and half by those that live longer than 0.38 ps. These medians follow whichever modes still carry the heat, so more scattering can raise them.", "By frequency, in steps of 50 cm⁻¹ from zero, the shares of the heat are 50, 26, 10, 5, 2, 0, 0, 0 and 4%, with 2% above 450. By branch, counted from the lowest at each wavevector, the first 6 carry 10, 24, 9, 8, 5 and 9%, and the other 21 together 36%.", "These are the 8 modes with the largest shares of the heat on this mesh of 1,331 wavevectors, each with its number of equivalent wavevectors, its frequency, speed and lifetime, and their joint share: branch 3 at q = (1/11, 0, 0), ×6, 22 cm⁻¹, 3.6 km/s, 1.5 ps, 2.6%; branch 2 at q = (2/11, 2/11, 1/11), ×24, 20 cm⁻¹, 2.5 km/s, 1.0 ps, 2.1%; branch 2 at q = (2/11, 1/11, 1/11), ×24, 17 cm⁻¹, 1.8 km/s, 1.5 ps, 1.8%; branch 2 at q = (2/11, 1/11, 0), ×24, 20 cm⁻¹, 1.9 km/s, 1.1 ps, 1.4%; branch 6 at q = (2/11, 1/11, 1/11), ×24, 55 cm⁻¹, 3.2 km/s, 0.38 ps, 1.4%; branch 6 at q = (2/11, 1/11, 0), ×24, 50 cm⁻¹, 3.1 km/s, 0.37 ps, 1.3%; branch 2 at q = (1/11, 1/11, 0), ×12, 15 cm⁻¹, 1.7 km/s, 2.0 ps, 1.3%; branch 6 at q = (1/11, 1/11, 1/11), ×8, 41 cm⁻¹, 3.6 km/s, 0.57 ps, 1.1%. The modes nearest Γ also stand for the longer waves that the mesh misses, so their shares, and those of the lowest frequencies, depend on the mesh. The four-phonon rates are sampled at random, so the lifetime and share of a mode that is scattered mostly that way can be far off.", "It would be 24% higher without four-phonon scattering, the same with one isotope of each element, and the same by relaxation times, which treat every collision as resisting the flow. Tunnelling between modes gives 74% of it, or 0.58 W/(m K), which is left out of the shares of the heat above. In grains of 100 nm, whose walls scatter every phonon, it is 0.79 W/(m K), or 100% as much. Of the heat in those grains, tunnelling aside, half is carried below 50 cm⁻¹ and nine tenths below 163, and the lowest three branches carry 42%. Tunnelling isn't calculated again for the mean values without four-phonon scattering, with one isotope of each element and in grains, but is held at 0.58 W/(m K).", "By the fitted force constants, the lowest optical mode at Γ is 32 cm⁻¹, with 89% of its kinetic energy on Ag and 11% on O; and the lowest mode of the waves that double the cell, at X, is 14 cm⁻¹, moving the atoms mostly across the wavevector, with 82% of its kinetic energy on Ag and 12% on O. Under 40 cm⁻¹ the fit can be off by tens of cm⁻¹, and can hide a weak instability.", "At 300 K its phonons are strongly damped. Heat then also shifts their frequencies, which is left out, and can change the value by a third or more. The widths and the four-phonon share may be too high, and the conductivity too low, since the crystal has stiff bonds, with phonons up to 1115 cm⁻¹, and where such bonds swing, as in a molecular ion, this method can overstate four-phonon scattering.", "In its harmonic spectrum, by frozen waves, a mode at Γ or on the zone's boundary is too soft, beside the calculation's noise, to be sure of its frequency or that it's real."]}, "run_times": {"this_property": ["Drawing of randomly displaced supercells: 1 s on 4 vCPUs (AMD EPYC).", "r²SCAN single point, 54 runs: from 10 s (36 atoms, 16 k-points) to 21 s (45 atoms, 12 k-points) on 16 vCPUs (AMD EPYC), summing to 13 min.", "r²SCAN single point, 22 runs: from 16 s (27 atoms, 18 k-points) to 30 s (27 atoms, 24 k-points) on 4 vCPUs (AMD EPYC), summing to 8.0 min.", "r²SCAN DFPT permittivity and Born charges with their ground state (9 atoms, 128 k-points, further k-points of its own for the field's response): 15 s on 4 vCPUs (Intel Xeon 6975P-C).", "phono3py and FourPhonon, phonon Boltzmann transport with three-phonon scattering and randomly sampled four-phonon processes, after a fit of force constants to given forces (9 atoms, 1,331 three-phonon q-points): 65 s on 16 vCPUs (AMD EPYC).", "Together these used 4.2 vCPU-hours."]}}